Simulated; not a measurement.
{"property": "core-level binding energies and their shifts (XPS)", "surface": "bare W(110)", "species": "SiHCl3 (trichlorosilane), adsorbed whole. 3 of its Cl are each bonded to 1 W of the surface.", "structure_from": "r²SCAN+rVV10 in our DFT code relaxed it, after a search with a learned potential. It's the lowest structure found in which the adsorbate stays whole, but the search also met a lower product of a reaction. In that functional it lies at -0.70 eV from the clean slab and the free adsorbate.", "series": ["Core levels after adsorption of the chlorosilanes on bare W(110), changing the number of Cl", "Core levels after adsorption of SiHCl3 on the close-packed faces of bare metals, changing the metal", "Core levels after adsorption of SiHCl3 on the metals, nitrides and oxides that meet in selective deposition, changing the surface"], "slab": "The slab was cut from the bulk crystal, with 4 atomic layers. The lowest 2 are held at the bulk's places. Here its cell has 64 W, Si, H and 3 Cl in all, on 1.13 nm², which makes 0.88 of the added species per nm².", "definition": "A binding energy is the energy that takes one electron out of that atom's core shell, with the other electrons relaxed and the nuclei held, as in the main line of an X-ray photoelectron spectrum (XPS). It counts from the Fermi level. For a shift from a gas, the clean face's work function is added. A shift is this line less the other, so that a positive one is a higher binding energy. Its initial-state part is the change in the depth of the shell's Kohn–Sham level without a hole, and its final-state part is the rest, which is negative where the hole is better screened. Satellites, multiplets and vibrations are left out.", "method": "Plane-wave PAW DFT in VASP 6.6.1, in r²SCAN, RPBE and PBEsol, all on that one structure, with a cutoff of 450 eV, real-space projectors, Gaussian smearing of 0.15 eV, a Γ-centred 3×3 mesh, and the Coulomb kernel cut off across the vacuum. The PAW files are W_sv_GW, Si_GW, H and Cl_GW. Each energy is the difference of two self-consistent total energies, with and without the hole (ΔSCF). The hole is spherical and has no spin, and the rest of the core is frozen. The runs have no spin. The electron goes to the Fermi level. Our own classical correction, for a charge and its mirror image with the calculated dipole, takes out the repulsion of the hole's periodic images. Charges are Bader's, from critic2, and count the hole's own. They're only a rough guide to a shift, since a hole makes its atom's basin swell, and the border between two atoms of one element moves easily. So a species' gain of Bader electrons overstates what the hole draws from the slab, most of all where its atom is bonded to the surface. A bond here is a distance within about 0.4 Å of the sum of two covalent radii.", "scale": "The calculation gives only differences, so each functional is made to match one measured line of each element, which no shift depends on: Si 2p3/2 at 107.1 eV in SiH4 gas (our estimate from the 107.3 eV that Ozaki et al., 2016 give for Si 2p, which we take for the doublet's centre); Cl 2p3/2 at 207.39 eV in HCl gas (as given by Beach, 1985); W 4f7/2 at 31.4 eV from the Fermi level in tungsten (as given by the X-Ray Data Booklet).", "known_errors": "Our lab check was on faces of metals, clean and with atoms or small molecules. r²SCAN missed 19 measured shifts of the substrate's own top atoms by 0.07 eV on average, or 20% of their mean size (RPBE by 0.06 eV and PBEsol by 0.06 eV), and by 0.1 at most, and had the right sign in 15 of the 15 of 0.2 eV or more. It missed 34 binding energies by 0.20 eV on average, or 0.05% (RPBE by 0.26 eV and PBEsol by 0.27 eV), and by 0.7 at most. In a change of those from one species or surface to another it missed by 0.29 eV, or 23% of the changes' mean size. That met our own marks. It had no case like this one, with such a species on this sort of substrate, so these values' errors may be larger. On the molecules by which we chose the PAW files, r²SCAN's shifts differed on average from those of all-electron PySCF, whose whole core relaxes, by 0.18 eV for Si (7%; 6 molecules; 0.11 eV in the final-state part alone), 0.09 eV for Cl (3%; 7 molecules; 0.03 eV in the final-state part alone) and 0.07 eV for W (1%; 4 molecules; 0.03 eV in the final-state part alone). In tests on Al, Cu or Ru, a line moved by 0.02 eV on average and 0.07 at most with the holes twice as far apart, at the same coverage (6 holes, in PBEsol); by 0.01 eV on average and 0.02 at most with a finer k-mesh (6 holes, in PBEsol); by 0.04 eV on average and 0.14 at most with a cutoff of 600 eV and exact projectors (6 holes, in r²SCAN). At the top of a tall species the holes' distance moved one by 0.11 eV. No thicker slab of a metal was tested. No shift of a surface species from a free molecule was checked against measurements, and such a one also has the error of the face's vacuum level. The lines are for this coverage, and include the field of the species in the other cells. In three PBEsol tests outside metals, a quarter of the coverage moved a line by 0.14 to 0.37 eV, or 14 to 27% of the species' change to the vacuum level. A line also depends on its structure: bonds 0.02 Å shorter moved one molecule's Hf 4f by 0.22 eV.", "substrate": {"about": "Its own lines are of a hole in a supercell of 64 atoms of the bulk crystal, at the slab's calculated lattice. The scales' crystals have lattices of their own, so even a pure metal's line can differ a little from the one that sets its scale.", "binding_energy_eV": {"W 4f7/2": {"r²SCAN": 31.39, "RPBE": 31.39, "PBEsol": 31.39}}, "clean_face's_work_function_eV": {"r²SCAN": 4.92, "RPBE": 4.68, "PBEsol": 4.92}, "work_function_with_the_species_in_r²SCAN_eV": 3.86}, "lines": [{"line": "Si 2p3/2", "atom": "Si1", "which_is": "Si in SiHCl3, bonded to H and 3 Cl", "atoms_like_it_with_itself": 1, "bond_lengths_ang": {"H": [1.47], "Cl": [2.04, 2.05, 2.05]}, "height_over_the_clean_face's_outermost_heavy_atom_ang": 3.5, "binding_energy_eV": {"r²SCAN": 103.05, "RPBE": 102.79, "PBEsol": 102.77}, "shifts": [{"from": "free SiHCl3's Si bonded to H and 3 Cl", "eV": {"r²SCAN": -1.58, "RPBE": -1.85, "PBEsol": -1.7}, "initial-state_part_in_r²SCAN_eV": 1.44, "final-state_part_in_r²SCAN_eV": -3.02}], "in_r²SCAN": {"bader_charge_without_and_with_the_hole_e": [2.8, 1.77], "species'_gain_of_bader_electrons_with_the_hole": 0.9, "correction_for_the_hole's_images_already_included_eV": 0.0}}, {"line": "Cl 2p3/2", "atom": "Cl2", "which_is": "Cl in SiHCl3, bonded to Si, and to W of the surface", "atoms_like_it_with_itself": 3, "bond_lengths_ang": {"Si": [2.05], "surface W": [2.8]}, "height_over_the_clean_face's_outermost_heavy_atom_ang": 2.8, "binding_energy_eV": {"r²SCAN": 200.83, "RPBE": 200.73, "PBEsol": 200.7}, "shifts": [{"from": "free SiHCl3's Cl bonded to Si", "eV": {"r²SCAN": -0.86, "RPBE": -1.1, "PBEsol": -0.98}, "initial-state_part_in_r²SCAN_eV": 1.82, "final-state_part_in_r²SCAN_eV": -2.68}], "in_r²SCAN": {"bader_charge_without_and_with_the_hole_e": [-0.77, -0.17], "species'_gain_of_bader_electrons_with_the_hole": 0.53, "range_of_the_like_atoms'_initial-state_shifts_from_this_one_eV": [-0.07, 0.0], "correction_for_the_hole's_images_already_included_eV": -0.02}}, {"line": "W 4f7/2", "atom": "W3", "which_is": "surface W bonded to 10 W, and to Cl of the species", "atoms_like_it_with_itself": 3, "bond_lengths_ang": {"W": "2.71 to 3.19", "species Cl": [2.8]}, "height_over_the_clean_face's_outermost_heavy_atom_ang": 0.0, "binding_energy_eV": {"r²SCAN": 31.2, "RPBE": 31.22, "PBEsol": 31.23}, "shifts": [{"from": "the substrate's own line", "eV": {"r²SCAN": -0.19, "RPBE": -0.17, "PBEsol": -0.16}, "initial-state_part_in_r²SCAN_eV": -0.01, "final-state_part_in_r²SCAN_eV": -0.18}], "in_r²SCAN": {"bader_charge_without_and_with_the_hole_e": [0.04, -0.54], "correction_for_the_hole's_images_already_included_eV": 0.0}}], "agreement_of_the_functionals": {"shifts_whose_sign_they_agree_on": 3, "shifts_whose_sign_they_disagree_on": 0, "their_mean_span": "0.18 eV, or 21% of the shifts' mean size"}, "clean_face's_top_atoms'_binding_energies_in_r²SCAN_eV": ["W bonded to 10 W, 0.0 Å deep: 31.16", "W bonded to 14 W, 2.2 Å deep: 31.40"], "structure": {"about": "In Å, with z along the outward normal. The atoms with lines are numbered, and the rest of the species and the slab's nearest atoms follow.", "cell_ang": [[10.951, 0.0, 0.0], [-3.65, 10.325, 0.0], [0.0, 0.0, 22.0]], "atoms": ["Si1 0.00 0.00 0.00", "Cl2 -1.73 -0.84 -0.69", "W3 0.33 1.72 -3.49", "H -0.04 0.03 1.47", "Cl 1.58 -1.12 -0.63", "Cl 0.21 1.91 -0.70", "W -0.58 0.41 -5.69", "W 1.24 2.99 -5.70", "W -0.59 4.30 -3.55", "W -2.43 1.72 -3.57", "W 1.25 -0.89 -3.51", "W 3.08 1.71 -3.55", "W -1.51 -0.88 -3.49", "W -1.50 2.99 -5.70", "W 2.14 0.42 -5.69", "W 2.16 4.29 -3.54"]}, "run_times": ["the ground state of a slab in VASP, in PBEsol and then RPBE and then r²SCAN (69 atoms): 3,166 s on 16 vCPUs (AMD EPYC).", "a core hole of a slab in VASP, in PBEsol and then RPBE and then r²SCAN, 3 runs (69 atoms): 4,079 to 10,889 s each on 16 vCPUs (AMD EPYC, Intel Xeon)."]}